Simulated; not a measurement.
{"formula": "V6CrCo", "space_group": "Pm-3", "property": "optical response and colour of a metal", "method": {"name": "r²SCAN", "program": "dft", "known_error": "In our tests on 21 metals, its reflectance near 633 nm missed the measured one by 4 percentage points in the median, but by 19 to 28 in copper, TiN and AuAl₂, and in an earlier test by 38 in VN."}, "notes": ["The spectrum is that of independent particles, without local fields or spin–orbit coupling. The free electrons' damping isn't calculated, but taken as 0.1 eV. The transitions between bands are smeared by 0.1 eV, and their lifetimes, which would smooth peaks and dips, are left out.", "A reflectance is a flat surface's at normal incidence, and the colour is that of its mirror reflection in daylight. They and ε are means over polarisations. The film is free-standing and has that mean ε, and the sunlight is AM1.5G. The sphere is far smaller than the wavelength, and a value for a range is a mean over photon energy.", "These are the figures of the magnetic order that is given, and can change much with that order. The plasma energy and colour can be far off if the moments are false. Its magnetic order, with its orbitals, has less symmetry than the structure, and so adds to any difference between polarisations. Domains, or warmth, would average that part out.", "The lowest plasmon is taken as the first energy at which ε₁ rises through zero with an ε₂ under 2, or under 5 if that zero is sharp. The strongest peak of energy loss can lie far higher. Over 8 eV ε₁ often grazes zero, so the plasmon can be many eV wide, and another zero could have counted. Its energy hasn't been tested against measurement.", "The remaining notes are on the crystal's structure and ground state.", "r²SCAN puts the magnetic metals Cr, Fe and Co too low in energy beside many of their compounds, so one that has been made can seem unstable, most of all where that element is among its competing phases.", "r²SCAN can give a metal moments that are too large, or that the real one lacks, and can choose the wrong order."], "structure": {"cell": {"a": 4.659}, "sites": [["V", "6f", 0.2519, 0, 0.5], ["Cr", "1a", 0, 0, 0], ["Co", "1b", 0.5, 0.5, 0.5]], "relaxed_in": "r²SCAN", "starting_structure": "a calculated one from the Alexandria database"}, "values": {"unscreened_plasma_energy_of_free_electrons_eV": 3.01, "least_unscreened_plasma_energy_over_polarisations_eV": 2.69, "polarisation_of_plasmon_and_onset": "in the direction in which the crystal conducts best", "lowest_plasmon_eV": 11.53, "interband_onset_eV": null, "reflectance_percent": {"450 nm": 63, "550 nm": 66, "633 nm": 69, "650 nm": 69}, "permittivity_at_633_nm": {"ε1": -10, "ε2": 39}, "interband_ε2": {"0.5 eV": 119, "0.75 eV": 73, "1 eV": 69, "1.25 eV": 55, "1.5 eV": 54, "2 eV": 38, "3 eV": 18, "5 eV": 11}, "plasmonic_quality_−ε1/ε2_at_633_nm": 0.26, "colour_CIELAB": {"L*": 85, "a*": 1, "b*": 3, "C*": 3}, "sunlight_absorbed_by_an_opaque_piece_percent": 32, "daylight_through_a_10_nm_film_percent": 12, "absorption_of_a_small_sphere_in_water_um2_per_um3": {"400 to 700 nm": 10, "700 to 1350 nm": 2.6}, "mean_interband_ε2_from_800_to_2500_nm": 68}, "ground_state": {"method": "r²SCAN", "program": "dft", "energy_above_hull_meV_per_atom": 40, "magnetic_order": "antiferromagnetic"}, "notes_on_the_results": {"notes": ["The free electrons' plasma energy is 3.01 eV (3.3 along a, 3.1 along b and 2.7 along c). The plasmon is given for light polarised in the direction in which the crystal conducts best. That polarisation's ε₁ first rises through zero at 0.67 eV, but with an ε₂ of 79 that is too damped to count as a plasmon. The lowest zero that is sharp, or has little loss, is the plasmon at 11.53 eV.", "Up to 8 eV, the mean ε₂ of the transitions between bands has local peaks of 21 at 3.7 eV and 5.0 at 7.3 eV. For light polarised in the direction in which the crystal conducts best, the ε₂ of the transitions between bands is already over 1 at 0.3 eV, the lowest energy that is looked at, so no onset is given. A clear window, in which it stays under 1 just above the plasmon, is looked for only where the plasmon lies under 5 eV.", "The absorption of a small sphere of it in water has no strong, clear peak between 0.5 and 5 eV, but rises to 39 μm² per μm³ by 5 eV. The sphere's plasmon needs ε₁ near −3.5 and a small ε₂.", "From 1.07 eV to 1.25 eV, ε₁ is negative for one polarisation and positive for another, and that is the widest of several such stretches. But to count as hyperbolic it has to be larger in size than ε₂ in both, and no such range is 0.05 eV wide. Within that stretch it comes nearest at 1.12 eV, where ε is −2.2 + 64i along a and 2.0 + 64i along c."]}, "run_times": {"this_property": ["r²SCAN single point with independent-particle optics (16 atoms, 432 k-points, 257 bands, k·p interpolation between the k-points, spin-polarised): 4.4 min on 16 vCPUs (Intel Xeon)."]}}